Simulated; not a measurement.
{"property": "hyperfine couplings of a paramagnetic defect, as ESR and ENDOR would see them", "host": "wurtzite GaN", "formula": "GaN", "defect": "B on a site of Ga next to an interstitial N", "symbol": "B_Ga–N_i", "charge": 0, "spin_S": "1/2", "method": "Every coupling is calculated by DFT, and not measured, in the plane-wave PAW program VASP 6.6.1 (a patched build), with the tensors as in Szász, Hornos, Marsman and Gali (Phys. Rev. B 88, 075202). Each is under its method's name: the screened hybrid HSE06; DD-PBE0, an unscreened hybrid with a share of 1/ε∞ = 0.184 of exact exchange (with ε∞ from r²SCAN in our DFT code); the meta-GGA r²SCAN; or the GGA PBEsol. With less exact exchange a trapped carrier tends to spread further. The cell has 156 sites, on r²SCAN's lattice from our DFT code, with the Γ point alone, a cutoff of 405 eV and the PAW files B, Ga_d_GW and N. The starting structure and the spin came from an earlier search over sites, shapes and spins, in r²SCAN and HSE06 in our DFT code. HSE06 relaxed it at that spin, aiming at forces under 0.05 eV/Å. Each method was then made self-consistent at that one structure and spin, from HSE06's orbitals. To show the one k-point's error, which is probably smaller in the hybrids, PBEsol was also run on a 2×2×2 Monkhorst–Pack mesh. The contact term includes VASP's perturbative term for the core's polarisation at B and N, which VASP finds with a GGA's potential in every method. It leaves out the frozen core's polarisation at Ga. The calculation is scalar-relativistic, with no spin–orbit coupling, and so has no g shift and no orbital term. It has no vibrations either. Nuclear spins, moments and abundances are from EasySpin's table, after Stone (IAEA INDC(NDS)-0658 and 0650).", "lab_check": "For nuclei other than transition-metal guests' own, the method passed its check against 73 measured couplings of 45 centres: HSE06's median error in a coupling's size was 7%, with 65 within 30%. DD-PBE0's was 7%, r²SCAN's 10% and PBEsol's 19%. HSE06's median error in 16 measured quadrupole couplings' sizes was 8%, and 58 of 71 centres had the point group of their source's model. Signs weren't checked, and many of the measured values were read from abstracts or from others' tables. Another 8 measured centres have no finished calculation.", "known_error": "In tests in HSE06 on a few centres, the largest coupling of the atom with the most spin changed by up to 7% in a cell twice as large (5 centres, in SiC, AlN, Si₃N₄ and HfO₂), by up to 3% with a higher cutoff and finer grids (9 centres), and by under 1% when relaxed further (10). In the first two of those tests, weaker couplings changed by up to 11% and 6%. All of those were at the Γ point. For five more centres in smaller cells of InGaZnO₄, In₂O₃ and ZnO, three of them at a mean-value point, the higher cutoff and finer grids changed none by over 4%. In narrower gaps the spin reaches further, and the errors are larger: for Se⁺ in Si, in PBEsol, 512 sites on a mesh changed the nearest Si's coupling by about 20%, and a weaker one by over a factor of two. Each PAW file was tested on a few small radicals or free ions, against all-electron X2C in PySCF in the same functional, with the coupling's operator by our own code. Each isotope below has VASP's error in a for the worst test with s-like spin, and for the worst with pure p or d spin, whose a comes from polarisation alone, where there was such a test. Those errors are percentages of the all-electron HSE06 value, and a positive one lies on the side away from zero. With p or d spin, much of r²SCAN's and PBEsol's difference from HSE06 in a is this error in the core's treatment, so b and the atoms' spins compare the functionals more fairly. The field gradients weren't tested in that way. Quadrupole couplings of B, Zn, Ga, Ge and In may be somewhat off. Searching 61 defects again, with three times the random moves, found a lower state at 7 of their 183 stable charges (4%).", "definitions": "Couplings are for H = S·A·I, with the state's whole spin S, and include the sign of the isotope's magnetic moment. The isotropic part a is the contact term. The axial part b is half of the dipolar principal value of largest size, so an axial tensor has a + 2b along its axis and a − b across it. At g = 2, 28.0 MHz splits a line by 1 mT. Vzz is the electric field gradient's principal value of largest size, and η is |Vxx − Vyy|/|Vzz|. In the methods other than HSE06, b and Vzz are from the principal values whose axes lie nearest to HSE06's. An atom's spin is the net spin, in electrons, of all the space that is nearer to it than to any other atom, so a vacancy's is shared among its neighbours. The parts by angular momentum are those within its PAW sphere, which misses much of a diffuse orbital and can take in some of a neighbour's. Places are in Å from the defect's middle. They and the axes are in the Cartesian frame of the primitive cell below. A small v is a vacancy.", "structure_in_HSE06": {"in_words": "One N lies between the sites, with 1 N at 1.35 Å, 1 B at 1.50 Å and 1 Ga at 2.17 Å. One B lies 0.35 Å from a 4-fold site of Ga, with 4 N at 1.50 to 1.65 Å. Those two atoms are 1.50 Å apart.", "atoms_as_element_x_y_z_spin": ["N 0.65 -0.38 0.00 0.62", "B -0.65 0.38 0.00 0.00", "N 1.47 -0.84 -0.97 0.23", "N -0.47 1.86 -0.69 0.03", "N -1.84 -0.51 -0.69 0.03", "N -0.66 0.39 1.65 0.00", "Ga 1.08 -0.62 2.12 0.00", "Ga 1.29 -2.68 -0.18 0.02", "Ga 2.97 0.23 -0.18 0.02"]}, "spin_on_all_atoms_by_element": {"HSE06": {"B": 0.0, "Ga": 0.05, "N": 0.95}, "DD-PBE0": {"B": 0.0, "Ga": 0.05, "N": 0.95}, "r²SCAN": {"B": 0.0, "Ga": 0.05, "N": 0.95}, "PBEsol": {"B": 0.01, "Ga": 0.07, "N": 0.93}, "PBEsol on the mesh": {"B": 0.01, "Ga": 0.07, "N": 0.92}}, "isotopes": {"¹⁴N": {"I": "1", "γ/2π_MHz/T": 3.078, "Q_barn": 0.02044, "natural_abundance_percent": 99.632, "tests_on_radicals": {"with s-like spin": {"all_electron_a_in_HSE06_MHz": 127, "VASP's_error_percent": {"HSE06": 2, "r²SCAN": 13, "PBEsol": 5}}, "with pure p spin": {"all_electron_a_in_HSE06_MHz": 26.2, "VASP's_error_percent": {"HSE06": 6, "r²SCAN": 67, "PBEsol": 22}}, "VASP's_error_in_b_in_HSE06_percent": 3}}, "¹¹B": {"I": "3/2", "γ/2π_MHz/T": 13.663, "Q_barn": 0.04059, "natural_abundance_percent": 80.1, "tests_on_radicals": {"with s-like spin": {"all_electron_a_in_HSE06_MHz": 375, "VASP's_error_percent": {"HSE06": 1, "r²SCAN": 2, "PBEsol": 4}}, "with pure p spin": {"all_electron_a_in_HSE06_MHz": -22.0, "VASP's_error_percent": {"HSE06": 99, "r²SCAN": -81, "PBEsol": 5}}, "VASP's_error_in_b_in_HSE06_percent": 2}}, "⁶⁹Ga": {"I": "3/2", "γ/2π_MHz/T": 10.248, "Q_barn": 0.171, "natural_abundance_percent": 60.108, "tests_on_radicals": {"with s-like spin": {"all_electron_a_in_HSE06_MHz": 1783, "VASP's_error_percent": {"HSE06": -1, "r²SCAN": -3, "PBEsol": 0}}, "with pure p spin": {"all_electron_a_in_HSE06_MHz": -310, "VASP's_error_percent": {"HSE06": 22, "r²SCAN": 31, "PBEsol": 5}}, "VASP's_error_in_b_in_HSE06_percent": -2}}}, "about_the_shells": "No symmetry was imposed on the runs. The approximate point group has those of the crystal's operations that keep the nearby atoms within 0.07 Å (0.2 Å in a flexible network, if its bonds match), and the main spins and their couplings within 15%, in HSE06 or on a mesh if one was run. Spins and tensors are averaged over it, since the supercell and its k-point often have less symmetry than the defect. Where they split like nuclei by more than that, the group found is too low. A shell is the nuclei of one element that lie about as far from the defect's middle and whose principal values match within about 5% of the largest, by symmetry or by chance. Its values are their mean, and its place, neighbours and axis are those of one of them. Only the defect's own atoms, those with the most spin and the most strongly coupled are given, and none that lies nearly as close to the defect's image in the next cell. The values are for one frozen structure, whose spin can be gathered on fewer atoms than ESR finds. A real centre that hops or tunnels between like distortions shows their average, and one on another of the host's sites may differ.", "approximate_point_group": "Cs", "shells": [{"nucleus": "¹⁴N", "count": 1, "role": "the defect's own and the one with the most spin in HSE06", "place_Å": "0.65 -0.38 0.00", "neighbours": "1 N at 1.35 Å, 1 B at 1.50 Å and 1 Ga at 2.17 Å", "spin_on_each_atom": {"HSE06": 0.616, "DD-PBE0": 0.603, "r²SCAN": 0.608, "PBEsol": 0.552, "PBEsol on the mesh": 0.552}, "spin_in_its_sphere_in_HSE06": {"s": 0.017, "p": 0.421}, "isotropic_a_MHz": {"HSE06": 26.9, "DD-PBE0": 23.8, "r²SCAN": 44.5, "PBEsol": 16.3, "PBEsol on the mesh": 16.1}, "core's_part_of_a_in_HSE06_MHz": -32.9, "axial_b_MHz": {"HSE06": 33.1, "DD-PBE0": 32.5, "r²SCAN": 33.3, "PBEsol": 29.1, "PBEsol on the mesh": 29.1}, "principal_values_in_HSE06_MHz": [93.0, -6.89, -5.5], "axis_of_b_in_HSE06": "0.50 0.87 0.00", "quadrupole_coupling_eQVzz/h_MHz": {"HSE06": -4.53, "DD-PBE0": -4.45, "r²SCAN": -4.48, "PBEsol": -4.08, "PBEsol on the mesh": -4.1}, "η_in_HSE06": 0.27}, {"nucleus": "¹¹B", "count": 1, "role": "the defect's own", "place_Å": "-0.65 0.38 0.00", "from_the_nearest_atom_with_the_most_spin_Å": 1.5, "neighbours": "4 N at 1.50 to 1.65 Å", "spin_on_each_atom": {"HSE06": 0.0, "DD-PBE0": 0.001, "r²SCAN": -0.004, "PBEsol": 0.005, "PBEsol on the mesh": 0.005}, "spin_in_its_sphere_in_HSE06": {"s": -0.004, "p": -0.013}, "isotropic_a_MHz": {"HSE06": -18.9, "DD-PBE0": -17.6, "r²SCAN": -21.7, "PBEsol": -13.6, "PBEsol on the mesh": -13.9}, "core's_part_of_a_in_HSE06_MHz": 2.18, "axial_b_MHz": {"HSE06": 2.66, "DD-PBE0": 2.64, "r²SCAN": 2.51, "PBEsol": 2.46, "PBEsol on the mesh": 2.47}, "principal_values_in_HSE06_MHz": [-22.4, -20.8, -13.6], "axis_of_b_in_HSE06": "0.86 -0.50 0.08", "quadrupole_coupling_eQVzz/h_MHz": {"HSE06": -0.53, "DD-PBE0": -0.54, "r²SCAN": -0.56, "PBEsol": -0.54, "PBEsol on the mesh": -0.55}, "η_in_HSE06": 0.13}, {"nucleus": "⁶⁹Ga", "count": 2, "place_Å": "2.97 0.23 -0.18", "from_the_nearest_atom_with_the_most_spin_Å": 2.41, "neighbours": "4 N at 1.91 to 2.01 Å", "spin_on_each_atom": {"HSE06": 0.017, "DD-PBE0": 0.018, "r²SCAN": 0.017, "PBEsol": 0.021, "PBEsol on the mesh": 0.022}, "spin_in_its_sphere_in_HSE06": {"s": 0.003, "p": 0.005, "d": 0.009}, "isotropic_a_MHz": {"HSE06": 65.4, "DD-PBE0": 69.6, "r²SCAN": 73.0, "PBEsol": 85.0, "PBEsol on the mesh": 88.5}, "axial_b_MHz": {"HSE06": 8.0, "DD-PBE0": 8.27, "r²SCAN": 8.2, "PBEsol": 8.92, "PBEsol on the mesh": 8.92}, "principal_values_in_HSE06_MHz": [81.4, 59.1, 55.7], "axis_of_b_in_HSE06": "0.53 0.51 0.68", "quadrupole_coupling_eQVzz/h_MHz": {"HSE06": 34.5, "DD-PBE0": 34.7, "r²SCAN": 34.0, "PBEsol": 34.8, "PBEsol on the mesh": 34.6}, "η_in_HSE06": 0.34}, {"nucleus": "⁶⁹Ga", "count": 1, "place_Å": "1.23 -0.71 -2.89", "from_the_nearest_atom_with_the_most_spin_Å": 2.97, "neighbours": "4 N at 1.92 to 1.94 Å", "spin_on_each_atom": {"HSE06": 0.001, "DD-PBE0": 0.001, "r²SCAN": 0.0, "PBEsol": 0.002, "PBEsol on the mesh": 0.002}, "spin_in_its_sphere_in_HSE06": {"s": -0.002, "p": -0.003, "d": 0.004}, "isotropic_a_MHz": {"HSE06": -35.8, "DD-PBE0": -35.0, "r²SCAN": -42.3, "PBEsol": -36.3, "PBEsol on the mesh": -34.3}, "axial_b_MHz": {"HSE06": -0.75, "DD-PBE0": -0.79, "r²SCAN": -0.82, "PBEsol": -0.98, "PBEsol on the mesh": -0.97}, "principal_values_in_HSE06_MHz": [-37.3, -35.7, -34.3], "quadrupole_coupling_eQVzz/h_MHz": {"HSE06": 11.9, "DD-PBE0": 11.8, "r²SCAN": 11.5, "PBEsol": 11.6, "PBEsol on the mesh": 11.2}, "η_in_HSE06": 0.11}, {"nucleus": "¹⁴N", "count": 1, "place_Å": "1.47 -0.84 -0.97", "from_the_nearest_atom_with_the_most_spin_Å": 1.35, "neighbours": "1 N at 1.35 Å and 3 Ga at 1.94 to 2.01 Å", "spin_on_each_atom": {"HSE06": 0.225, "DD-PBE0": 0.226, "r²SCAN": 0.223, "PBEsol": 0.228, "PBEsol on the mesh": 0.226}, "spin_in_its_sphere_in_HSE06": {"s": 0.005, "p": 0.143}, "isotropic_a_MHz": {"HSE06": 6.52, "DD-PBE0": 5.64, "r²SCAN": 14.6, "PBEsol": 3.78, "PBEsol on the mesh": 3.81}, "core's_part_of_a_in_HSE06_MHz": -11.7, "axial_b_MHz": {"HSE06": 12.4, "DD-PBE0": 12.4, "r²SCAN": 12.3, "PBEsol": 12.0, "PBEsol on the mesh": 11.9}, "principal_values_in_HSE06_MHz": [31.4, -6.43, -5.4], "axis_of_b_in_HSE06": "0.50 0.87 0.00", "quadrupole_coupling_eQVzz/h_MHz": {"HSE06": -2.8, "DD-PBE0": -2.78, "r²SCAN": -2.76, "PBEsol": -2.64, "PBEsol on the mesh": -2.63}, "η_in_HSE06": 0.85}, {"nucleus": "⁶⁹Ga", "count": 1, "place_Å": "1.08 -0.62 2.12", "from_the_nearest_atom_with_the_most_spin_Å": 2.17, "neighbours": "5 N at 1.98 to 2.17 Å", "spin_on_each_atom": {"HSE06": -0.002, "DD-PBE0": -0.001, "r²SCAN": -0.002, "PBEsol": 0.0, "PBEsol on the mesh": 0.0}, "spin_in_its_sphere_in_HSE06": {"s": -0.001, "p": -0.003}, "isotropic_a_MHz": {"HSE06": -22.0, "DD-PBE0": -21.9, "r²SCAN": -24.7, "PBEsol": -25.2, "PBEsol on the mesh": -23.9}, "axial_b_MHz": {"HSE06": -1.19, "DD-PBE0": -1.12, "r²SCAN": -1.37, "PBEsol": -0.97, "PBEsol on the mesh": -1.01}, "principal_values_in_HSE06_MHz": [-24.4, -21.1, -20.5], "axis_of_b_in_HSE06": "-0.17 0.10 0.98", "quadrupole_coupling_eQVzz/h_MHz": {"HSE06": 8.32, "DD-PBE0": 8.06, "r²SCAN": 7.88, "PBEsol": 7.02, "PBEsol on the mesh": 6.83}, "η_in_HSE06": 0.35}, {"nucleus": "⁶⁹Ga", "count": 2, "place_Å": "-2.01 2.97 -0.15", "from_the_nearest_atom_with_the_most_spin_Å": 4.28, "neighbours": "4 N at 1.94 to 1.97 Å", "spin_on_each_atom": {"HSE06": 0.003, "DD-PBE0": 0.003, "r²SCAN": 0.004, "PBEsol": 0.004, "PBEsol on the mesh": 0.004}, "spin_in_its_sphere_in_HSE06": {"s": 0.001, "p": 0.002}, "isotropic_a_MHz": {"HSE06": 13.5, "DD-PBE0": 14.9, "r²SCAN": 16.9, "PBEsol": 20.7, "PBEsol on the mesh": 20.3}, "axial_b_MHz": {"HSE06": 1.49, "DD-PBE0": 1.59, "r²SCAN": 1.75, "PBEsol": 1.99, "PBEsol on the mesh": 2.02}, "principal_values_in_HSE06_MHz": [16.5, 12.1, 11.9], "axis_of_b_in_HSE06": "0.78 -0.46 -0.43", "quadrupole_coupling_eQVzz/h_MHz": {"HSE06": 5.29, "DD-PBE0": 5.24, "r²SCAN": 5.12, "PBEsol": 5.03, "PBEsol on the mesh": 5.02}, "η_in_HSE06": 0.63}, {"nucleus": "⁶⁹Ga", "count": 2, "place_Å": "-0.45 2.12 2.41", "from_the_nearest_atom_with_the_most_spin_Å": 3.64, "neighbours": "4 N at 1.91 to 1.95 Å", "spin_on_each_atom": {"HSE06": 0.001, "DD-PBE0": 0.001, "r²SCAN": 0.001, "PBEsol": 0.002, "PBEsol on the mesh": 0.002}, "spin_in_its_sphere_in_HSE06": {"s": 0.001, "p": 0.001}, "isotropic_a_MHz": {"HSE06": 12.4, "DD-PBE0": 13.2, "r²SCAN": 14.0, "PBEsol": 16.8, "PBEsol on the mesh": 18.5}, "axial_b_MHz": {"HSE06": 1.08, "DD-PBE0": 1.11, "r²SCAN": 1.19, "PBEsol": 1.25, "PBEsol on the mesh": 1.22}, "principal_values_in_HSE06_MHz": [14.5, 11.3, 11.2], "axis_of_b_in_HSE06": "-0.13 0.79 0.60", "quadrupole_coupling_eQVzz/h_MHz": {"HSE06": -10.6, "DD-PBE0": -10.5, "r²SCAN": -10.4, "PBEsol": -10.2, "PBEsol on the mesh": -10.5}, "η_in_HSE06": 0.63}], "agreement_between_methods": {"about": "Each is against HSE06. The overlap is 1 − Σ|s − s′|/Σ(|s| + |s′|) over all atoms, and is 1 where their spins are the same. The counts and the mean are over the shells above that have a principal value of 5 MHz or more in HSE06, and the mean is of the changes' sizes, in the principal value whose axis lies nearest to that of HSE06's largest.", "DD-PBE0": {"overlap_of_the_atoms'_spins": 0.99, "shells_with_the_same_sign_of_a": "8 of 8", "same_strongest_shell": true, "mean_change_in_the_largest_principal_value_percent": 5}, "r²SCAN": {"overlap_of_the_atoms'_spins": 0.98, "shells_with_the_same_sign_of_a": "8 of 8", "same_strongest_shell": true, "mean_change_in_the_largest_principal_value_percent": 17}, "PBEsol": {"overlap_of_the_atoms'_spins": 0.94, "shells_with_the_same_sign_of_a": "8 of 8", "same_strongest_shell": false, "mean_change_in_the_largest_principal_value_percent": 22}}, "host_crystal": {"space_group": "P6_3mc", "primitive_cell_Å": ["3.1839 0.0000 0.0000", "-1.5920 2.7574 0.0000", "0.0000 0.0000 5.1846"], "supercell_matrix": [[3, -1, 1], [-2, -3, 2], [1, -2, -2]], "nearest_image_Å": 12.6}, "run_times": ["a rough start in PBEsol or PBEsol+U, an HSE06 relaxation, and the couplings in HSE06 and then in the three other methods, and in PBEsol on a mesh, in VASP (157 atoms): 6,192 s on 32 vCPUs (Intel Xeon)."]}